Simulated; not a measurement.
{"formula": "MgZrAu2Zn2", "space_group": "P-3m1", "property": "relaxed structure and formation energy", "method": {"name": "r²SCAN", "program": "our DFT code", "known_error": "On alloys and other crystals with few anions or none in our tests, it missed measured formation enthalpies by 0.05 eV per atom and volumes by 1.5% on average. Its competing phases and elements may have used any of our builds. Put on one zero, their energies agreed within 0.13 meV per atom in nine of ten, but about one magnetic run in fifty ended in another state."}, "notes": ["A learned potential took the relaxation's first steps, and DFT finished it. No distortion of lower symmetry was looked for, except any that an order of spins or orbitals brings, so the crystal may be unstable against one.", "The values with spin–orbit coupling rest on a further run, with no atom moved. All the others leave it out. In our tests on six compounds, our DFT code and VASP differed by 0.01 eV per atom on average in the coupling's effect on the formation energy.", "The hull is built from a list of measured and predicted phases of these elements, in the same method. Most of those were relaxed by a learned potential and then loosely by DFT, which in a few left the potential's cell as it was.", "In our tests the cohesive energies of 22 transition metals missed by 0.4 eV per atom on average, and a compound carries its elements' errors in proportion.", "The states at the Fermi level are averaged over about 0.1 eV.", "The formation energy is relative to hcp Mg, ω-Zr (lower in r²SCAN than its usual form), fcc Au and hcp Zn.", "Our list of phases has no other structure of this formula, so none was compared."], "values": {"formation_energy_eV_per_atom": -0.467, "energy_above_hull_meV_per_atom": 20, "cohesive_energy_eV_per_atom": 3.33, "band_gap_eV": 0.0, "states_at_fermi_level_per_eV_per_atom": 0.5, "unenhanced_sommerfeld_coefficient_mJ_per_K2_per_mol_of_atoms": 1.18, "density_g_per_cm3": 10.08, "volume_Å3_per_atom": 17.58, "magnetic_order": "none", "formation_energy_with_spin_orbit_eV_per_atom": -0.491, "band_gap_with_spin_orbit_eV": 0.0, "states_at_fermi_level_with_spin_orbit_per_eV_per_atom": 0.48, "dimensions_of_bonding": 3, "is_polar": false, "nearest_neighbours_Å": {"Au–Zn": 2.57, "Mg–Zn": 2.97, "Zr–Au": 2.97}, "neighbours": {"Mg": "6 Zn at 2.97 Å, 6 Au at 3.01 Å and 2 Zr at 3.08 Å", "Zr": "6 Au at 2.97 Å, 6 Zn at 3.02 Å and 2 Mg at 3.08 Å", "Au": "5 Zn (3 at 2.57, 1 at 3.08 and 1 at 3.09 Å), 3 Zr at 2.97 Å and 3 Mg at 3.01 Å", "Zn": "5 Au (3 at 2.57, 1 at 3.08 and 1 at 3.09 Å), 3 Mg at 2.97 Å and 3 Zr at 3.02 Å"}, "shortest_distances_of_other_pairs_Å": {"Zn–Zn": 3.95, "Au–Au": 3.95}, "lowest_mixture_of_other_formulas": [{"formula": "ZrAuZn2", "space_group": "Cmcm", "share_of_atoms": 0.667, "formation_energy_eV_per_atom": -0.426, "structure_is_from": "Alexandria"}, {"formula": "MgAu", "space_group": "Pm-3m", "share_of_atoms": 0.333, "formation_energy_eV_per_atom": -0.61, "structure_is_from": "the Materials Project"}], "energy_above_that_mixture_meV_per_atom": 20}, "structure": {"cell": {"a": 4.446, "c": 6.163}, "sites": [["Mg", "1a", 0, 0, 0], ["Zr", "1b", 0, 0, 0.5], ["Au", "2d", "1/3", "2/3", 0.256], ["Zn", "2d", "1/3", "2/3", 0.7568]], "relaxed_in": "r²SCAN", "before_relaxation": {"source": "a calculated one from the Alexandria database", "space_group": "P-3m1", "cell": {"a": 4.497, "c": 6.201}, "sites": [["Mg", "1a", 0, 0, 0], ["Zr", "1b", 0, 0, 0.5], ["Au", "2d", "1/3", "2/3", 0.2556], ["Zn", "2d", "1/3", "2/3", 0.7525]]}}, "notes_on_the_results": {"notes": ["No lower state came from starting with parallel or opposed spins."]}, "run_times": {"relaxation_and_ground_state": ["The learned potential PET-MAD, first guess at the structure, which DFT may not use (6 atoms): 10 s on 4 vCPUs (AMD EPYC).", "Our DFT code, r²SCAN single point, 7 runs: from 6 s (6 atoms, 384 k-points, light settings) to 23 s (12 atoms, 192 k-points, spin-polarised, light settings) on 4 vCPUs (AMD EPYC), summing to 83 s.", "Our DFT code, r²SCAN single point, 2 runs (12 atoms, 192 k-points, spin-polarised, light settings): 13 to 18 s each on 16 vCPUs (AMD EPYC).", "Our DFT code, r²SCAN relaxation (6 atoms, 450 k-points, 5 steps): 16 s on 4 vCPUs (AMD EPYC).", "Our DFT code, r²SCAN single point with band energies (6 atoms, 525 k-points, bands at 231 k-points): 13 s on 4 vCPUs (AMD EPYC).", "Our DFT code, r²SCAN single point with density of states (6 atoms, 240 k-points, 1,920-point k-mesh for the density of states): 11 s on 4 vCPUs (AMD EPYC).", "Our DFT code, r²SCAN+SOC single point with density of states (6 atoms, 240 k-points, 1,920-point k-mesh for the density of states): 17 s on 16 vCPUs (AMD EPYC).", "Together these used 22 vCPU-minutes."]}}